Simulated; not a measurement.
{"series": "Responses to fields and strains: ZrO2 with n Ge on cation sites and n Ce on cation sites, in a cell of 32 formula units, stress-free", "what_changes": "the number n", "about": "These values are gathered from the members' own records, and the series may have further members that aren't given here. A pair of members is compared in the methods that have both. The methods disagree on it if two put it in opposite orders, each by more than any stated margin, and it's otherwise too close to tell if one is within that margin. Signs are counted likewise. A percentage is null where the mean size is within the margin. Agreement between methods doesn't show that they're right.", "quantities": [{"quantity": "the polar phase's mean static permittivity", "methods_and_checks": ["DFT, for one domain at 0 K, from structures that the learned potential PET-MAD proposed. Each functional has its own relaxations. Against measurements, the static permittivity of stress-free cells in r²SCAN+rVV10 had errors of −31 to +145% (8 values) in HfO2 and its alloys and −11 to +27% (6 values) in ZrO2 and its alloys."], "members": [{"member": "n = 0 (Zr32O64)", "r²SCAN+rVV10": 25.0, "r²SCAN": 25.8, "PBEsol": 26.4, "LDA": 24.5, "HSE06": 24.8}, {"member": "n = 1 (Zr30GeCeO64)", "r²SCAN+rVV10": 25.9, "r²SCAN": 26.9, "PBEsol": 27.3, "LDA": 25.5, "HSE06": 26.0}, {"member": "n = 2 (Zr28Ge2Ce2O64)", "note": "In HSE06 the polar cell lies 30% of the way from the pure phase to the tetragonal phase, so its piezoelectric constants can be far from an undistorted one's. The polar phase's ions don't respond linearly to fields of ±1 MV/cm in r²SCAN+rVV10, so its linear values may hold only for much smaller ones.", "r²SCAN+rVV10": 32.6, "PBEsol": 31.6, "LDA": 32.1, "HSE06": 34.2}], "agreement": {"margin": 0.3, "all methods": {"on_each_member's_sign": {"agree": 3, "disagree": 0}, "on_each_pair's_order": {"agree": 3, "disagree": 0}}, "PBEsol against r²SCAN+rVV10": {"on_each_member's_sign": {"agree": 3, "disagree": 0}, "on_each_pair's_order": {"agree": 3, "disagree": 0}, "mean_difference": 0.6, "mean_absolute_difference_as_percent_of_the_mean_size": 4.6, "mean_absolute_difference_in_changes_between_members_as_percent_of_their_mean_size": 31.6}, "LDA against r²SCAN+rVV10": {"on_each_member's_sign": {"agree": 3, "disagree": 0}, "on_each_pair's_order": {"agree": 3, "disagree": 0}, "mean_difference": -0.467, "mean_absolute_difference_as_percent_of_the_mean_size": 1.7, "mean_absolute_difference_in_changes_between_members_as_percent_of_their_mean_size": 1.3}, "HSE06 against r²SCAN+rVV10": {"on_each_member's_sign": {"agree": 3, "disagree": 0}, "on_each_pair's_order": {"agree": 3, "disagree": 0}, "mean_difference": 0.5, "mean_absolute_difference_as_percent_of_the_mean_size": 2.3, "mean_absolute_difference_in_changes_between_members_as_percent_of_their_mean_size": 23.7}, "r²SCAN against r²SCAN+rVV10": {"on_each_member's_sign": {"agree": 2, "disagree": 0}, "on_each_pair's_order": {"agree": 1, "disagree": 0}, "mean_difference": 0.9, "mean_absolute_difference_as_percent_of_the_mean_size": 3.5, "mean_absolute_difference_in_changes_between_members_as_percent_of_their_mean_size": 22.2}}}, {"quantity": "the polar phase's e33, in C/m²", "methods_and_checks": ["DFT, for one domain at 0 K, from structures that the learned potential PET-MAD proposed. Each functional has its own relaxations. Signs are for an axis along the polarisation, as counted from the fluorite structure. This quantity wasn't checked against measurements in HfO2 or ZrO2."], "members": [{"member": "n = 0 (Zr32O64)", "r²SCAN+rVV10": -1.66, "r²SCAN": -1.48, "PBEsol": -1.56, "LDA": -1.78, "HSE06": -1.41}, {"member": "n = 1 (Zr30GeCeO64)", "r²SCAN+rVV10": -1.79, "r²SCAN": -1.59, "PBEsol": -1.67, "LDA": -1.9, "HSE06": -1.51}, {"member": "n = 2 (Zr28Ge2Ce2O64)", "note": "In HSE06 the polar cell lies 30% of the way from the pure phase to the tetragonal phase, so its piezoelectric constants can be far from an undistorted one's. The polar phase's ions don't respond linearly to fields of ±1 MV/cm in r²SCAN+rVV10, so its linear values may hold only for much smaller ones.", "r²SCAN+rVV10": -2.79, "PBEsol": -2.15, "LDA": -3.02, "HSE06": -2.35}], "agreement": {"margin": 0.015, "all methods": {"on_each_member's_sign": {"agree": 3, "disagree": 0}, "on_each_pair's_order": {"agree": 3, "disagree": 0}}, "PBEsol against r²SCAN+rVV10": {"on_each_member's_sign": {"agree": 3, "disagree": 0}, "on_each_pair's_order": {"agree": 3, "disagree": 0}, "mean_difference": 0.287, "mean_absolute_difference_as_percent_of_the_mean_size": 13.8, "mean_absolute_difference_in_changes_between_members_as_percent_of_their_mean_size": 47.8}, "LDA against r²SCAN+rVV10": {"on_each_member's_sign": {"agree": 3, "disagree": 0}, "on_each_pair's_order": {"agree": 3, "disagree": 0}, "mean_difference": -0.153, "mean_absolute_difference_as_percent_of_the_mean_size": 7.4, "mean_absolute_difference_in_changes_between_members_as_percent_of_their_mean_size": 10.6}, "HSE06 against r²SCAN+rVV10": {"on_each_member's_sign": {"agree": 3, "disagree": 0}, "on_each_pair's_order": {"agree": 3, "disagree": 0}, "mean_difference": 0.323, "mean_absolute_difference_as_percent_of_the_mean_size": 15.5, "mean_absolute_difference_in_changes_between_members_as_percent_of_their_mean_size": 16.8}, "r²SCAN against r²SCAN+rVV10": {"on_each_member's_sign": {"agree": 2, "disagree": 0}, "on_each_pair's_order": {"agree": 1, "disagree": 0}, "mean_difference": 0.19, "mean_absolute_difference_as_percent_of_the_mean_size": 11.0, "mean_absolute_difference_in_changes_between_members_as_percent_of_their_mean_size": 15.4}}}, {"quantity": "the polar phase's d33 with its plane clamped, in pm/V", "methods_and_checks": ["DFT, for one domain at 0 K, from structures that the learned potential PET-MAD proposed. Each functional has its own relaxations. Signs are for an axis along the polarisation, as counted from the fluorite structure. This quantity wasn't checked against measurements in HfO2 or ZrO2."], "members": [{"member": "n = 0 (Zr32O64)", "r²SCAN+rVV10": -4.43, "r²SCAN": -3.9, "PBEsol": -4.29, "LDA": -4.76, "HSE06": -3.56}, {"member": "n = 1 (Zr30GeCeO64)", "r²SCAN+rVV10": -4.79, "r²SCAN": -4.23, "PBEsol": -4.61, "LDA": -5.11, "HSE06": -3.85}, {"member": "n = 2 (Zr28Ge2Ce2O64)", "note": "In HSE06 the polar cell lies 30% of the way from the pure phase to the tetragonal phase, so its piezoelectric constants can be far from an undistorted one's. The polar phase's softest strain has a modulus of 39 GPa in r²SCAN+rVV10, 47 GPa in PBEsol, 53 GPa in LDA and 11 GPa in HSE06, so the constants d that involve it are uncertain. The polar phase's ions don't respond linearly to fields of ±1 MV/cm in r²SCAN+rVV10, so its linear values may hold only for much smaller ones.", "r²SCAN+rVV10": -8.9, "PBEsol": -6.2, "LDA": -8.56, "HSE06": -12.76}], "agreement": {"margin": 0.05, "all methods": {"on_each_member's_sign": {"agree": 3, "disagree": 0}, "on_each_pair's_order": {"agree": 3, "disagree": 0}}, "PBEsol against r²SCAN+rVV10": {"on_each_member's_sign": {"agree": 3, "disagree": 0}, "on_each_pair's_order": {"agree": 3, "disagree": 0}, "mean_difference": 1.01, "mean_absolute_difference_as_percent_of_the_mean_size": 16.7, "mean_absolute_difference_in_changes_between_members_as_percent_of_their_mean_size": 57.3}, "LDA against r²SCAN+rVV10": {"on_each_member's_sign": {"agree": 3, "disagree": 0}, "on_each_pair's_order": {"agree": 3, "disagree": 0}, "mean_difference": -0.103, "mean_absolute_difference_as_percent_of_the_mean_size": 5.5, "mean_absolute_difference_in_changes_between_members_as_percent_of_their_mean_size": 15.0}, "HSE06 against r²SCAN+rVV10": {"on_each_member's_sign": {"agree": 3, "disagree": 0}, "on_each_pair's_order": {"agree": 3, "disagree": 0}, "mean_difference": -0.683, "mean_absolute_difference_as_percent_of_the_mean_size": 31.3, "mean_absolute_difference_in_changes_between_members_as_percent_of_their_mean_size": 107.4}, "r²SCAN against r²SCAN+rVV10": {"on_each_member's_sign": {"agree": 2, "disagree": 0}, "on_each_pair's_order": {"agree": 1, "disagree": 0}, "mean_difference": 0.545, "mean_absolute_difference_as_percent_of_the_mean_size": 11.8, "mean_absolute_difference_in_changes_between_members_as_percent_of_their_mean_size": 8.3}}}, {"quantity": "the tetragonal phase's mean static permittivity", "methods_and_checks": ["DFT, for one domain at 0 K, from structures that the learned potential PET-MAD proposed. Each functional has its own relaxations. Against measurements, the static permittivity of stress-free cells in r²SCAN+rVV10 had errors of −31 to +145% (8 values) in HfO2 and its alloys and −11 to +27% (6 values) in ZrO2 and its alloys."], "members": [{"member": "n = 0 (Zr32O64)", "r²SCAN+rVV10": 48.7, "r²SCAN": 56.8, "PBEsol": 51.5, "LDA": 40.2, "HSE06": 52.3}, {"member": "n = 1 (Zr30GeCeO64)", "r²SCAN+rVV10": 41.4, "r²SCAN": 47.5, "PBEsol": 43.0, "LDA": 33.1, "HSE06": 44.8}, {"member": "n = 2 (Zr28Ge2Ce2O64)", "r²SCAN+rVV10": 31.6, "r²SCAN": 33.1, "PBEsol": 33.5, "LDA": 30.8, "HSE06": 32.0}], "agreement": {"margin": 0.4, "all methods": {"on_each_member's_sign": {"agree": 3, "disagree": 0}, "on_each_pair's_order": {"agree": 3, "disagree": 0}}, "r²SCAN against r²SCAN+rVV10": {"on_each_member's_sign": {"agree": 3, "disagree": 0}, "on_each_pair's_order": {"agree": 3, "disagree": 0}, "mean_difference": 5.23, "mean_absolute_difference_as_percent_of_the_mean_size": 12.9, "mean_absolute_difference_in_changes_between_members_as_percent_of_their_mean_size": 38.6}, "PBEsol against r²SCAN+rVV10": {"on_each_member's_sign": {"agree": 3, "disagree": 0}, "on_each_pair's_order": {"agree": 3, "disagree": 0}, "mean_difference": 2.1, "mean_absolute_difference_as_percent_of_the_mean_size": 5.2, "mean_absolute_difference_in_changes_between_members_as_percent_of_their_mean_size": 7.0}, "LDA against r²SCAN+rVV10": {"on_each_member's_sign": {"agree": 3, "disagree": 0}, "on_each_pair's_order": {"agree": 3, "disagree": 0}, "mean_difference": -5.87, "mean_absolute_difference_as_percent_of_the_mean_size": 14.5, "mean_absolute_difference_in_changes_between_members_as_percent_of_their_mean_size": 45.0}, "HSE06 against r²SCAN+rVV10": {"on_each_member's_sign": {"agree": 3, "disagree": 0}, "on_each_pair's_order": {"agree": 3, "disagree": 0}, "mean_difference": 2.47, "mean_absolute_difference_as_percent_of_the_mean_size": 6.1, "mean_absolute_difference_in_changes_between_members_as_percent_of_their_mean_size": 18.7}}}, {"quantity": "the monoclinic phase's mean static permittivity", "methods_and_checks": ["DFT, for one domain at 0 K, from structures that the learned potential PET-MAD proposed. Each functional has its own relaxations. Against measurements, the static permittivity of stress-free cells in r²SCAN+rVV10 had errors of −31 to +145% (8 values) in HfO2 and its alloys and −11 to +27% (6 values) in ZrO2 and its alloys."], "members": [{"member": "n = 0 (Zr32O64)", "r²SCAN+rVV10": 19.8, "r²SCAN": 20.1, "PBEsol": 20.6, "LDA": 19.5, "HSE06": 19.2}, {"member": "n = 1 (Zr30GeCeO64)", "r²SCAN+rVV10": 20.1, "r²SCAN": 20.6, "PBEsol": 21.0, "LDA": 19.9, "HSE06": 19.6}, {"member": "n = 2 (Zr28Ge2Ce2O64)", "note": "No value in r²SCAN+rVV10. It distorted past our own limits for counting it as that phase."}], "agreement": {"margin": 0.2, "all methods": {"on_each_member's_sign": {"agree": 2, "disagree": 0}, "on_each_pair's_order": {"agree": 1, "disagree": 0}}, "r²SCAN against r²SCAN+rVV10": {"on_each_member's_sign": {"agree": 2, "disagree": 0}, "on_each_pair's_order": {"agree": 1, "disagree": 0}, "mean_difference": 0.4, "mean_absolute_difference_as_percent_of_the_mean_size": 2.0, "mean_absolute_difference_in_changes_between_members_as_percent_of_their_mean_size": 66.7}, "PBEsol against r²SCAN+rVV10": {"on_each_member's_sign": {"agree": 2, "disagree": 0}, "on_each_pair's_order": {"agree": 1, "disagree": 0}, "mean_difference": 0.85, "mean_absolute_difference_as_percent_of_the_mean_size": 4.3, "mean_absolute_difference_in_changes_between_members_as_percent_of_their_mean_size": 33.3}, "LDA against r²SCAN+rVV10": {"on_each_member's_sign": {"agree": 2, "disagree": 0}, "on_each_pair's_order": {"agree": 1, "disagree": 0}, "mean_difference": -0.25, "mean_absolute_difference_as_percent_of_the_mean_size": 1.3, "mean_absolute_difference_in_changes_between_members_as_percent_of_their_mean_size": 33.3}, "HSE06 against r²SCAN+rVV10": {"on_each_member's_sign": {"agree": 2, "disagree": 0}, "on_each_pair's_order": {"agree": 1, "disagree": 0}, "mean_difference": -0.55, "mean_absolute_difference_as_percent_of_the_mean_size": 2.8, "mean_absolute_difference_in_changes_between_members_as_percent_of_their_mean_size": 33.3}}}]}